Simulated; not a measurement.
{"formula": "La2PdZn3Ga4", "space_group": "P-4m2", "property": "orbital make-up of the electronic states", "method": {"name": "r²SCAN, with Löwdin's projections of the states", "program": "our DFT code", "known_error": "In our tests on 61 crystals, our DFT code and VASP agreed within 0.05 eV on a centre and 1 point on a share nine times in ten, but another choice of orbitals often changes a share by 10 to 60% of itself, and typically moves a centre by 0.1 eV, or by 0.3 for an early metal's d and 0.7 for a metal's p."}, "notes": ["Our DFT code projects the states on free atoms' orbitals, made orthogonal by Löwdin's method, and our own script averages over energy, so counts and shares are approximate.", "A shell's centre is the mean energy of the middle 80% of its filled states, over all its element's atoms, and its marks are the means around their 10% and 90% points. Its count includes its share of the bonds, so a formally empty shell has one too.", "In our tests against measurement (in arXiv:1505.05245 and arXiv:2007.11150), r²SCAN put the d states of Zn and Cd 1.6 to 3.2 eV too high.", "Energies are from the Fermi level, and states are counted down to −12 eV, or −17 for La 5d, Zn 3d, Ga 4s and Ga 4p. A shell may have gaps between its marks, so its centre is a mean and needn't be a level. Weight in a distant band can pull a mark far out, and the centre too.", "Densities of states are of both spins, and are converged to about 5%, except beside narrow peaks and in dips. Those at the Fermi level are averaged over about 0.1 eV, so beside a steep edge they take in its tail.", "The rest of the states lies in shells that aren't named, such as most elements' outer s, or in no orbital, as between the atoms. Most metals' empty p shells aren't projected on, so their neighbours' counts and shares take in part of that weight.", "The d shell of La is wide enough to take in part of the neighbours' states, so its weight in the filled states and at the Fermi level can be too high.", "The f shell of La is empty in the free atom, so its count is mixed in from other states, and its weight in the filled states and at the Fermi level depends much on the projection."], "values": {"filled_shells": {"La 5d": {"electrons_per_atom": 2.3, "centre_eV": -2.21, "lower_mark_eV": -6.9, "upper_mark_eV": -0.3}, "La 4f": {"electrons_per_atom": 0.2, "centre_eV": -1.61, "lower_mark_eV": -5.0, "upper_mark_eV": -0.2}, "Pd 4d": {"electrons_per_atom": 9.3, "centre_eV": -3.16, "lower_mark_eV": -4.4, "upper_mark_eV": -1.7}, "Zn 3d": {"electrons_per_atom": 9.9, "centre_eV": -7.51, "lower_mark_eV": -7.9, "upper_mark_eV": -7.1}, "Ga 4s": {"electrons_per_atom": 1.3, "centre_eV": -6.38, "lower_mark_eV": -8.9, "upper_mark_eV": -2.2}, "Ga 4p": {"electrons_per_atom": 2.6, "centre_eV": -2.58, "lower_mark_eV": -6.8, "upper_mark_eV": -0.5}}, "states_at_the_fermi_level_per_eV_per_atom": 0.38, "mean_states_per_eV_per_atom_in_ranges_from_the_fermi_level": {"−1.5 to 0 eV": 0.52, "−0.3 to 0 eV": 0.47, "0 to 0.3 eV": 0.37, "0 to 1.5 eV": 0.32}, "shares_at_the_fermi_level_percent": {"Ga 4p": 38, "La 5d": 36, "Pd 4d": 7, "Ga 4s": 5, "La 4f": 4, "Zn 3d": 1, "the rest": 9}, "states_at_the_fermi_level_per_eV_per_atom_of_its_element": {"La 5d": 0.69, "La 4f": 0.082, "Pd 4d": 0.27, "Zn 3d": 0.015, "Ga 4s": 0.045, "Ga 4p": 0.36}}, "structure": {"cell": {"a": 4.318, "c": 10.476}, "sites": [["La", "2g", 0, 0.5, 0.2491], ["Pd", "1a", 0, 0, 0], ["Zn", "1b", 0.5, 0.5, 0], ["Zn", "2g", 0, 0.5, 0.6334], ["Ga", "1c", 0.5, 0.5, 0.5], ["Ga", "1d", 0, 0, 0.5], ["Ga", "2g", 0, 0.5, 0.8719]], "relaxed_in": "r²SCAN", "starting_structure": "a calculated one from the Alexandria database"}, "ground_state": {"method": "r²SCAN", "program": "our DFT code", "energy_above_hull_meV_per_atom": 32, "magnetic_order": "none"}, "notes_on_the_results": {"notes": ["Within 1.5 eV of the Fermi level the density of states, per eV and atom and averaged over about 0.1 eV, is highest (0.63) at −0.40 eV. Within 1.5 eV of the Fermi level it is lowest (0.11) at +1.20 eV."]}, "run_times": {"this_property": ["Our DFT code, r²SCAN single point with density of states (10 atoms, 256 k-points, 1,575-point k-mesh for the density of states): 28 s on 16 vCPUs (AMD EPYC)."]}}